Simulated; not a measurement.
{"formula": "NiPtTaO6", "space_group": "P4_2nm", "property": "relaxed structure and formation energy", "method": {"name": "r²SCAN+U (U = 2.4 eV on Ni)", "program": "our DFT code", "known_error": "On oxides and halides with a U in our tests, it missed measured formation enthalpies by 0.03 eV per atom and volumes by 1% on average. Its competing phases and elements may have used any of our builds. Put on one zero, their energies agreed within 0.13 meV per atom in nine of ten, but about one magnetic run in fifty ended in another state."}, "notes": ["A learned potential took the relaxation's first steps, and DFT finished it. No distortion of lower symmetry was looked for, except any that an order of spins or orbitals brings, so the crystal may be unstable against one.", "The values with spin–orbit coupling rest on a further run, with no atom moved and the spins started along c. All the others leave it out. In our tests on six compounds, our DFT code and VASP differed by 0.01 eV per atom on average in the coupling's effect on the formation energy.", "The hull is built from a list of measured and predicted phases of these elements, in the same method. Most of those were relaxed by a learned potential and then loosely by DFT, which in a few left the potential's cell as it was.", "The energies of the metals with a U, and of O₂, F₂ and Cl₂, each have a shift that is fitted to measured formation enthalpies.", "A label such as O1 counts that element's sites, in the structure's order.", "Our list of phases has no other structure of this formula, so none was compared.", "r²SCAN+U can choose the wrong magnetic order, or give one to a crystal that really has none."], "caution": "Some of these results are doubtful; see the notes after them.", "values": {"formation_energy_eV_per_atom": -1.726, "energy_above_hull_meV_per_atom": 51, "band_gap_eV": 0.0, "states_at_fermi_level_per_eV_per_atom": 0.3, "unenhanced_sommerfeld_coefficient_mJ_per_K2_per_mol_of_atoms": 0.7, "density_g_per_cm3": 8.89, "volume_Å3_per_atom": 11.02, "magnetic_order": "ferromagnetic", "kind_of_order_is_decided_in_this_method": true, "net_moment_μB_per_formula_unit": 2.97, "formation_energy_with_spin_orbit_eV_per_atom": -1.741, "band_gap_with_spin_orbit_eV": 0.0, "states_at_fermi_level_with_spin_orbit_per_eV_per_atom": 0.39, "dimensions_of_bonding": 3, "is_polar": true, "nearest_neighbours_Å": {"Pt–O": 1.95, "Ta–O": 1.96, "Ni–O": 2.03}, "neighbours": {"Ni": "6 O (4 at 2.03 and 2 at 2.07 Å) [NiO₆ octahedron, angles 79 to 100°]", "Pt": "6 O (2 at 1.95, 2 at 1.97 and 2 at 1.99 Å) [PtO₆ octahedron, angles 78 to 100°]", "Ta": "6 O (2 at 1.96, 2 at 1.99 and 2 at 2.00 Å) [TaO₆ octahedron, angles 78 to 98°]", "O1": "1 Pt at 1.99 Å, 1 Ta at 1.99 Å and 1 Ni at 2.03 Å", "O2": "1 Pt at 1.97 Å, 1 Ta at 2.00 Å and 1 Ni at 2.03 Å", "O3": "1 Pt at 1.95 Å, 1 Ta at 1.96 Å and 1 Ni at 2.07 Å"}, "shortest_distances_of_other_pairs_Å": {"Ni–Ta": 3.02, "Ni–Pt": 3.07, "Pt–Ta": 3.1}, "lowest_mixture_of_other_formulas": [{"formula": "NiTa2O6", "space_group": "P4_2/mnm", "share_of_atoms": 0.5, "formation_energy_eV_per_atom": -2.794, "structure_is_from": "the Materials Project"}, {"formula": "PtO2", "space_group": "Pnnm", "share_of_atoms": 0.333, "formation_energy_eV_per_atom": -0.724, "structure_is_from": "the Materials Project"}, {"formula": "Ni7O8", "space_group": "Fm-3m", "share_of_atoms": 0.119, "formation_energy_eV_per_atom": -1.166, "structure_is_from": "our own calculations"}, {"formula": "O2", "share_of_atoms": 0.048}], "energy_above_that_mixture_meV_per_atom": 51}, "structure": {"cell": {"a": 4.648, "c": 9.18}, "sites": [["Ni", "2a", 0, 0, 0], ["Pt", "2a", 0, 0, 0.3341], ["Ta", "2a", 0, 0, 0.6715], ["O", "4c", 0.1909, 0.1909, 0.5028], ["O", "4c", 0.1956, 0.1956, 0.1711], ["O", "4c", 0.2032, 0.2032, 0.8279]], "relaxed_in": "r²SCAN+U (U = 2.4 eV on Ni)", "before_relaxation": {"source": "a calculated one from the Alexandria database", "space_group": "P4_2nm", "cell": {"a": 4.704, "c": 9.285}, "sites": [["Ni", "2a", 0, 0, 0], ["Pt", "2a", 0, 0, 0.3333], ["Ta", "2a", 0, 0, 0.6712], ["O", "4c", 0.19, 0.19, 0.5027], ["O", "4c", 0.1966, 0.1966, 0.1703], ["O", "4c", 0.2032, 0.2032, 0.826]]}}, "notes_on_the_results": {"notes": ["The states at the Fermi level are averaged over about 0.1 eV. Its bands overlap so little that this average may be what gives it most of them, so they and the Sommerfeld coefficient are only rough.", "Through its 6 O, Ni shares edges with 1 Pt and 1 Ta, and corners with 4 Pt and 4 Ta. Through its 6 O, Pt shares edges with 1 Ni and 1 Ta, and corners with 4 Ni and 4 Ta. Through its 6 O, Ta shares edges with 1 Ni and 1 Pt, and corners with 4 Ni and 4 Pt.", "The formation energy is relative to Ni's fitted energy, fcc Pt, bcc Ta and O₂'s fitted energy.", "Occupations of the d shells' natural orbitals, out of 1 for each spin, with U = 2.4 eV on Ni: Ni, majority 1.00 × 2, 0.99 × 3 and minority 0.99, 0.97, 0.96, 0.16 × 2.", "The electrons with a U may settle in several states, and this is the lowest that a search found in this cell.", "It has no gap, as the valence and conduction bands overlap, by at least 0.15 eV.", "With spin–orbit coupling it has no gap, as the valence and conduction bands, of both spins together, overlap by at least 0.08 eV. Without it there is none, as they overlap by at least 0.12 eV. The two overlaps come from different k-points, so a change in them needn't all be the coupling's.", "The crystal comes out as a metal with its U, which suits insulators: a U favours moments, and an order of charges or orbitals that would open a gap can be missed."]}, "run_times": {"relaxation_and_ground_state": ["The learned potential PET-OMat, first guess at the structure, which DFT may not use (18 atoms): 11 s on 4 vCPUs (AMD EPYC).", "Our DFT code, r²SCAN+U single point, 10 runs (18 atoms): from 16 s (128 k-points, light settings) to 48 s (128 k-points, spin-polarised, light settings) on 4 vCPUs (AMD EPYC), summing to 4.3 min.", "Our DFT code, r²SCAN+U single point, 12 runs (spin-polarised): from 22 s (18 atoms, 432 k-points) to 63 s (36 atoms, 64 k-points, light settings) on 16 vCPUs (AMD EPYC), summing to 7.0 min.", "Our DFT code, r²SCAN+U search for the lowest filling of the orbitals, 2 runs (18 atoms, 18 k-points, spin-polarised, light settings): 18 to 58 s each on 4 vCPUs (AMD EPYC).", "Our DFT code, r²SCAN+U relaxation, 2 runs (18 atoms, 192 k-points, spin-polarised): 22 s (5 steps) and 41 s (7 steps) on 16 vCPUs (AMD EPYC).", "Our DFT code, r²SCAN+U single point with band energies, 4 runs (18 atoms, 432 k-points, spin-polarised): from 22 s (bands at 14 k-points) to 74 s (bands at 367 k-points) on 16 vCPUs (AMD EPYC), summing to 2.8 min.", "Our DFT code, r²SCAN+U single point with density of states (18 atoms, 128 k-points, 1,024-point k-mesh for the density of states, spin-polarised): 28 s on 16 vCPUs (AMD EPYC).", "Our DFT code, r²SCAN+U+SOC single point with density of states (18 atoms, 128 k-points, 1,024-point k-mesh for the density of states): 60 s on 16 vCPUs (AMD EPYC).", "Our DFT code, r²SCAN+U+SOC single point with band energies (18 atoms, 128 k-points, bands at 17 k-points): 26 s on 16 vCPUs (AMD EPYC).", "Together these used 3.8 vCPU-hours."]}}